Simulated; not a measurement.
{"formula": "VCoNi", "space_group": "Cmcm", "property": "plasma frequency and Fermi velocity", "method": {"name": "r²SCAN", "program": "The DFT code and BoltzTraP2 26.3.1", "known_error": "In our tests on 28 metals, its plasma frequencies missed the measured ones by 13% in the median and were mostly too high, most of all in the magnets Fe and FeSn, at 1.7 and 2.6 times the measured."}, "notes": ["BoltzTraP2 interpolated the bands from 484 irreducible k-points. The sums over the Fermi surface are at 300 K, without spin–orbit coupling. The plasma frequency is Drude's, unscreened. All electrons are taken to have one mean free path λ, which isn't calculated. Correlations that make electrons heavier are left out.", "These are the figures of the magnetic order that is given, and can change much with that order.", "The remaining notes are on the crystal's structure and ground state.", "r²SCAN puts the magnetic metals Cr, Fe and Co too low in energy beside many of their compounds, so one that has been made can seem unstable, most of all where that element is among its competing phases.", "r²SCAN can give a metal moments that are too large, or that the real one lacks, and can choose the wrong order."], "caution": "The crystal's structure or ground state is in some doubt; see the notes after the results.", "structure": {"cell": {"a": 3.065, "b": 11.542, "c": 3.843}, "sites": [["V", "4c", 0, 0.0952, 0.25], ["Co", "4c", 0, 0.4252, 0.25], ["Ni", "4c", 0, 0.7551, 0.25]], "relaxed_in": "r²SCAN", "starting_structure": "a calculated one from the Alexandria database"}, "values": {"plasma_frequency_eV": 2.41, "rms_fermi_velocity_1e5_m_per_s": 2.43, "resistivity_times_mean_free_path_1e-16_ohm_m2": 22.8, "lowest_plasma_frequency_eV": 1.09, "highest_plasma_frequency_eV": 3.16, "resistivity_times_mean_free_path_along_best_axis_1e-16_ohm_m2": 14.1, "resistivity_times_mean_free_path_along_worst_axis_1e-16_ohm_m2": 105}, "ground_state": {"method": "r²SCAN", "program": "dft", "energy_above_hull_meV_per_atom": 42, "magnetic_order": "antiferromagnetic"}, "notes_on_the_results": {"notes": ["The plasma frequency is 3.16 eV along c, 2.50 along a and 1.09 along b, with a root mean square of 2.41. On their own k-mesh, these sums have 0.43 states per eV and atom at the Fermi level.", "The resistivity times λ is 14.1 × 10⁻¹⁶ Ω m² along c, 19.5 along a and 105 along b, with a harmonic mean of 22.8.", "The remaining notes are on the crystal's structure and ground state.", "The crystal's relaxation moved far from the starting structure.", "Against the structure on which the magnetic orders were first compared, the lowest one's relaxation strains the crystal by up to 3.7% and shifts atoms by up to 0.12 Å."]}, "run_times": {"this_property": ["r²SCAN single point with band energies, 3 runs (6 atoms, 1,536 k-points, spin-polarised): from 20 s (bands at 192 k-points) to 27 s (bands at 484 k-points) on 16 vCPUs (AMD EPYC), summing to 72 s.", "BoltzTraP2, band interpolation and Boltzmann transport, 2 runs (6 atoms, 14 bands): 5 s (192 irreducible k-points) and 6 s (484 irreducible k-points) on 4 vCPUs (Intel Xeon).", "Together these used 20 vCPU-minutes."]}}